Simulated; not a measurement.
{"formula": "Sr2ZnGa", "space_group": "P4/mmm", "property": "electric field gradients and quadrupole couplings", "method": {"name": "r²SCAN", "program": "dft", "known_error": "In our tests on 74 crystals, 83 quadrupole couplings of various elements lay typically 10% from the measured ones, and within 25% four times in five, though small ones can be far off."}, "notes": ["The gradients are for atoms at rest. Vzz is the tensor's principal value of largest size. A coupling is the size of eQVzz/h, for the isotope's tabulated quadrupole moment Q (Stone, IAEA, INDC(NDS)-0833, 2021)."], "caution": "Some of these results are doubtful; see the notes after them.", "structure": {"cell": {"a": 3.856, "c": 7.87}, "sites": [["Sr", "2g", 0, 0, 0.2511], ["Zn", "1c", 0.5, 0.5, 0], ["Ga", "1d", 0.5, 0.5, 0.5]], "relaxed_in": "r²SCAN", "starting_structure": "a calculated one from the Alexandria database"}, "values": {"sites": {"Sr": {"Vzz_1e21_V_per_m2": -0.57, "asymmetry": 0.0, "isotope": "87Sr", "quadrupole_coupling_size_MHz": 4.21, "highest_NQR_line_MHz": 0.702}, "Zn": {"Vzz_1e21_V_per_m2": 1.07, "asymmetry": 0.0, "isotope": "67Zn", "quadrupole_coupling_size_MHz": 3.15, "highest_NQR_line_MHz": 0.944}, "Ga": {"Vzz_1e21_V_per_m2": -3.8, "asymmetry": 0.0, "Vzz_axis": "along c", "isotope": "69Ga", "quadrupole_coupling_size_MHz": 15.7, "highest_NQR_line_MHz": 7.86}}}, "ground_state": {"method": "r²SCAN", "program": "dft", "energy_above_hull_meV_per_atom": 74, "magnetic_order": "none"}, "notes_on_the_results": {"notes": ["By Löwdin's projections, Ga's p orbital along the axis of Vzz holds 0.86 electrons, and the two across it 0.68 each on average. These counts move charge from anions to cations, so they compare only between sites with like neighbours, and to about 0.03 electron. In our tests an imbalance of under 0.2 electron followed the gradient poorly.", "At Sr and Zn, a coarser mesh of k-points may change the gradient by up to a quarter, or by 0.04 × 10²¹ V/m² where it is small.", "The remaining notes are on the crystal's structure and ground state.", "Another structure of this formula, one from Alexandria in space group P2_1/m, lies 58 meV per atom below the crystal."]}, "run_times": {"this_property": ["r²SCAN single point with electric field gradients (4 atoms, 8,712 k-points): 26 s on 16 vCPUs (Intel Xeon).", "r²SCAN single point with electric field gradients (4 atoms, 3,388 k-points): 29 s on 4 vCPUs (Intel Xeon).", "r²SCAN single point (4 atoms, 1,728 k-points): 22 s on 4 vCPUs (Intel Xeon).", "Together these used 10 vCPU-minutes."]}}